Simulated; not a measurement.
{"title": "A matched pair for the selective deposition of Mo: Mo(CO)₆, with Hhfac as the inhibitor, on TiN(100) and on Al₂O₃", "precursor": "Mo(CO)₆ [hexacarbonylmolybdenum]", "inhibitor": "Hhfac [hexafluoroacetylacetone (enol)]", "co-reactant": "H₂ [hydrogen]", "series": ["Selective deposition: Mo(CO)₆ [hexacarbonylmolybdenum], after each inhibitor, on two surfaces. The first is bare TiN(100), and the second is amorphous Al₂O₃ with 7.2 OH per nm²"], "method": "Plane-wave PAW DFT, on periodic slabs. Learned potentials quenched any glass and proposed the poses and paths, and r²SCAN+rVV10 refined the lowest, so it gives the structures, bond lengths and charges. The other functionals' energies are single points on those structures, with hybrids only where the slab has a gap. A lower pose or path may exist, and only a few sorts of first reaction were searched. On a layer those were up to three sorts at what is left of the surface, and one attack on the inhibitor.", "known_errors": "Such calculations failed our test of whether they predict a measured selectivity. A kinetic rule, which we fixed beforehand, turned their energies into a call of growth on one surface, on the other, or with no selectivity. It was right for 22 of 50 published cases (44%), where always saying “no selectivity” is right for 25. Of the 25 selective cases it got 6 and had 3 backwards, and it called 9 of the other 25 selective. Where all the functionals agreed it was right for 19 of 38. On 24 further cases it got 11, as does that same guess. This tests the slabs, the energies and that rule together, and says nothing of any one energy's accuracy. The simpler comparisons of rates that are given here weren't tested themselves, and neither they nor the methods' agreement should be read as a forecast of whether or where a film grows. Each surface is one small, ideal patch, which is taken to stay as it is. A rate is that of the most reactive site that was found, however scarce, so a face with few such sites can seem as reactive as one with many. Steps, grain boundaries, dirt, later reactions, the precursor's decomposition in the gas and the growth of nuclei are left out, so a ratio of first steps' rates isn't a film's selectivity. This method's transition states missed our check against measurements: r²SCAN+rVV10 put 18 of 19, mostly of small molecules on silicon and metals, lower against the gas than experiments do, and was off by 0.38 eV on average (76% of their mean size, or 3.7 decades in a rate at 250 °C), and rev-vdW-DF2 by 0.30 eV (59%). A second check judged r²SCAN+rVV10's mean errors by pass marks that we fixed beforehand. Its measurements are mostly of small molecules, and its desorptions mostly of weakly bound ones, near 200 K. The 55 free-energy barriers to desorption from metals were 22% off, mostly too high, which passes, but is no better than guessing one value for all (rev-vdW-DF2 was 30% off, mostly too low, and misses). Without Au and Ag r²SCAN+rVV10's error is 32%, which would miss. The 31 on bare oxides and graphite were 18% off, which passes (rev-vdW-DF2 was 29% off, and misses). The 20 prefactors of desorption were 1.5 decades off, mostly too high, which only just passes, but is no better than guessing one value for all. The 16 free-energy barriers to a first reaction on metals were 26% off, mostly too low, which misses (rev-vdW-DF2 was 26% off, mostly too low, and misses). The 14 free-energy barriers to a layer's decomposition on metals were 51% off, mostly too high, which misses, and is no better than guessing one value for all (rev-vdW-DF2 was 50% off, and misses). The worst was four times too high, in a perfect layer that left its fragments no free site, and 3 more layers gave no value. The 10 chances that a precursor reacts at a collision were 4.2 decades off, too high in 8, which misses, and is no better than guessing one value for all (rev-vdW-DF2 was 4.0 decades off, too high in 8, and misses). About half of those references are our estimates from the dose that saturates a face, whereas the calculation is for its best site. The 12 chances that H₂ or CH₄ reacts at a collision with a metal were 1.6 decades off, too high in 12, which passes (rev-vdW-DF2 was 1.0 decades off, too high in 10, and passes). The 43 full layers' densities were 27% off, which misses. On metals the outcome was right for 42 of 43 molecules that react on heating, and 18 of 27 that leave whole, which misses. Another 5 of its slowest cases hadn't ended. No rate was checked for a precursor of Mo, Ru or Hf, on a native oxide, or for any precursor on a layer. The Al₂O₃ slab isn't in its lowest form. The values here count from the slab as it was prepared, unless they say otherwise.", "definitions": "Energies are electronic ones, in eV, with no zero-point term. A binding energy, a top and a reaction energy count from the surface and the molecule apart, and are negative where they lie lower. A reaction's top is its highest saddle, or what stands in for one, and its products may lie higher still. Its barrier is that top above the whole molecule's bound state, as it's given. No barrier was searched between that state and the gas or a path's start, so the desorption barrier is taken as the binding's size. A reaction's values are those of the site where its path was followed, and its product may lie lower at another. A table of the fastest reaction's rates takes each method's own fastest at each temperature. But on a layer each reaction's way in from the gas was followed too, and gives the top where it's the harder step. A layer's loss counts from the intact layer, with any co-reactant apart. It's that of one of the better-held molecules, so a weaker one may go sooner, and the last ones later. A method that has no value for it is given r²SCAN+rVV10's in the fates. Those and the uptakes are a freshly dosed layer's, before any co-reactant. A star marks what is bound to the surface, and ·H a molecule or ligand that has taken up a hydrogen.", "rates": {"about": "Rates are by transition-state theory, from each named method's energies on r²SCAN+rVV10's structures, with a value for each temperature. The spread is the range of the methods' logarithms. rev-vdW-DF2 and optB88-vdW are close kin, so their agreement shows little. Gases are ideal, with their translation, rigid rotation, symmetry number and spin. Calculated vibrations are r²SCAN+rVV10's harmonic ones, of the whole molecule and of the surface's light atoms that it engages. A small imaginary one counts as real, and any under 50 cm⁻¹ is raised to that. Estimated vibrations come from a rule of ours, which turns a gas's rigid motions into soft vibrations and is fitted to calculated ones, so their prefactors are only typical ones. On 919 calculated states, most of them outside that fit, it misses the free energy's thermal part by 12% on average (about 13-fold in a rate at 280 °C), and by far more with bulky ligands, so it's shifted to match a like calculated state where there is one. For a bulky precursor that is bonded or reacting on an insulator's layer, that shift instead comes from fits of ours to how tightly its structure is held, made on about 4,000 calculated states. With each face left out in turn, they miss those states' thermal part by 5% on average (about threefold in a rate at 250 °C). They're less sure in the most crowded states, and at a top that is no saddle. On a conductor's layer the same fits are used, and are less sure, since they were made on insulators. They're corrected there by half of their mean miss on the clean face, for that precursor or else for others. Every site is taken to cover 0.2 nm², to match the calculated one, to ignore its neighbours and to trap each molecule that strikes it while it's empty. Desorption follows from that by detailed balance. “At once” marks a constant over kT/h, about 10¹³ s⁻¹, where this theory fails and no spread is given. A reaction's rate is how fast an unreacted site is converted for good, if that were its only reaction. A product can fall back until its by-product leaves, or until a further step uses it up, which is assumed to take a second. Only the time that a site spends unreacted is counted, so a rate can exceed that step's. A reaction with no barrier, whose product lies below the bound molecule, is taken straight from the gas, with no wait as that molecule, so its rate is an upper limit. A layer's group that leaves as a molecule counts as lost only once it's in the gas. An H atom that splits off an arriving molecule on a metal is assumed not to return. The rate includes the wait for a molecule, so it can't exceed the collisions, and methods that all reach that limit may still differ on the barrier. Tunnelling, other conformers and a weakly bound molecule's free gliding are left out, so the spread isn't the whole error. These are single steps on an ideal face, and not rates of growth.", "celsius": [150, 250, 350], "pressures_Pa": {"precursor": 10, "inhibitor": 100, "co-reactant": 100}}, "surfaces": {"TiN(100)": {"is": "bare TiN(100)", "work_function_eV": {"r²SCAN+rVV10": 2.79}}, "Al₂O₃": {"is": "amorphous Al₂O₃ with 7.2 OH per nm²", "note": "This is one patch of 1.1 nm² of one glass, whose sites differ from each other and from other patches'.", "slab's_band_edges_from_the_vacuum_eV": {"r²SCAN+rVV10": {"highest_filled": -6.72, "lowest_empty": -2.14}, "HSE06-D3(BJ)": {"highest_filled": -7.6, "lowest_empty": -1.92}}}}, "precursor_on_the_clean_surfaces": {"TiN(100)": {"whole_molecule": {"held_by": "2 bonds between its C and the face's Ti and 4 bonds between its O and the face's Ti", "shortest_distances_Å": {"its C to the face's Ti": 2.12, "its O to the face's Ti": 2.11}, "its_most_stretched_bond": "Mo–C, by 9%", "bader_charge_of_the_bound_molecule_e": -1.31, "binding_energy_eV": {"r²SCAN+rVV10": -1.66, "rev-vdW-DF2": -1.1, "optB88-vdW": -1.33, "spread": "0.56 eV (34%)"}, "vibrations": "calculated", "desorption": {"log10_prefactor_per_second_at_250_C": 19.5, "log10_rate_constant_per_second": {"r²SCAN+rVV10": [0.3, 4.0, 6.5], "rev-vdW-DF2": [7.0, 9.4, 11.0], "optB88-vdW": [4.2, 7.2, 9.1], "spread": [6.7, 5.4, 4.5]}}}, "fastest_reaction_by_r²SCAN+rVV10_at_250_C": {"equation": "Mo(CO)₆ → Mo(CO)₅* + CO* (one of its paths)", "doubts": ["Some of these results are doubtful; see the notes after them."], "sort": "scission of its Mo–CO bond", "lengths_at_its_top_Å": {"Mo–C, parting": 2.5}, "bader_charge_of_the_gas's_atoms_at_its_end_e": -1.59, "reaction_energy_eV": {"r²SCAN+rVV10": -2.49, "rev-vdW-DF2": -1.81, "optB88-vdW": -2.11, "spread": "0.68 eV (27%)"}, "vibrations": "calculated", "log10_prefactor_per_second_at_250_C": 13.7, "notes_on_the_results": {"doubts": ["Its saddle is DFT's version of a proposed path's top, and wasn't joined to the reactants and the product, so a higher one may lie on the way.", "Its reaction energy is that of a lower form of the product, to which no way was calculated."]}}, "other_reactions": [{"equation": "Mo(CO)₆ → MoC₆O₆*, with new covalent bonds", "no_result": "DFT followed it, but its top, its product or its rate was unsound, so its values are left out. As calculated it wasn't clearly faster than those that are given, though it might be."}, {"equation": "Mo(CO)₆ → Mo(CO)₅* + CO* (one of its paths)", "doubts": ["Some of these results are doubtful; see the notes after them."], "r²SCAN+rVV10": {"reaction_energy_eV": -2.49}, "notes_on_the_results": {"doubts": ["Its saddle is very loose, or another motion's.", "Its reaction energy is that of a lower form of the product, to which no way was calculated."]}}]}, "Al₂O₃": "It isn't given here."}, "inhibitor_on_the_clean_surfaces": {"TiN(100)": {"whole_molecule": {"held_by": "2 bonds between its O and the face's Ti and 1 bond between its C and the face's Ti", "shortest_distances_Å": {"its O to the face's Ti": 2.01, "its C to the face's Ti": 2.32}, "its_most_stretched_bond": "C–O, by 12%", "bader_charge_of_the_bound_molecule_e": -1.39, "binding_energy_eV": {"r²SCAN+rVV10": -3.35, "rev-vdW-DF2": -2.72, "optB88-vdW": -3.03, "spread": "0.63 eV (19%)"}, "vibrations": "calculated", "desorption": {"log10_prefactor_per_second_at_250_C": 19.3, "log10_rate_constant_per_second": {"r²SCAN+rVV10": [-19.8, -12.3, -7.3], "rev-vdW-DF2": [-12.3, -6.2, -2.2], "optB88-vdW": [-16.1, -9.3, -4.7], "spread": [7.5, 6.1]}}}, "fastest_reaction_by_r²SCAN+rVV10_at_250_C": {"equation": "Hhfac → hfac* + H*, by O–H scission, with the H going to the face's N", "doubts": ["Some of these results are doubtful; see the notes after them."], "sort": "scission of its O–H bond at the face's N", "lengths_at_its_top_Å": {"O–H, parting": 1.22, "H–N, forming": 1.27}, "bader_charge_of_the_gas's_atoms_at_its_end_e": -1.34, "reaction_energy_eV": {"r²SCAN+rVV10": -2.98, "rev-vdW-DF2": -2.24, "optB88-vdW": -2.57, "spread": "0.74 eV (25%)"}, "vibrations": "calculated", "log10_prefactor_per_second_at_250_C": 11.9, "notes_on_the_results": {"doubts": ["By r²SCAN+rVV10 at 250 °C its H could return within a second, so its rate holds only if that H is carried off."]}}}, "Al₂O₃": {"whole_molecule": {"held_by": "1 bond between its O and the face's Al, 1 hydrogen bond between its H and the face's O and 1 hydrogen bond between its F and the face's H", "shortest_distances_Å": {"its O to the face's Al": 1.91, "its H to the face's O": 1.44, "its F to the face's H": 2.06}, "its_most_stretched_bond": "O–H, by 4%", "bader_charge_of_the_bound_molecule_e": -0.14, "binding_energy_eV": {"r²SCAN+rVV10": -1.39, "rev-vdW-DF2": -1.18, "optB88-vdW": -1.42, "HSE06-D3(BJ)": -1.2, "ωB97M-V": -1.29, "spread": "0.24 eV (17%)"}, "vibrations": "calculated", "desorption": {"log10_prefactor_per_second_at_250_C": 19.0, "log10_rate_constant_per_second": {"r²SCAN+rVV10": [3.2, 6.3, 8.3], "rev-vdW-DF2": [5.7, 8.3, 10.0], "optB88-vdW": [2.9, 6.0, 8.1], "HSE06-D3(BJ)": [5.5, 8.1, 9.9], "ωB97M-V": [4.5, 7.3, 9.2], "spread": [2.8, 2.3, 1.9]}}}, "fastest_reaction_by_r²SCAN+rVV10_at_250_C": {"equation": "OH* + Hhfac → hfac* + H₂O (one of its paths)", "sort": "condensation of its O–H with the face's O–H group", "lengths_at_its_top_Å": {"O–H, parting": 2.13, "H–O, forming": 0.97, "Al–O, forming": 2.38}, "reaction_energy_with_the_by_product_in_the_gas_eV": {"r²SCAN+rVV10": -0.6, "rev-vdW-DF2": -0.46, "optB88-vdW": -0.63, "HSE06-D3(BJ)": -0.57, "ωB97M-V": -0.59, "spread": "0.17 eV (28%)"}, "the_same_with_the_product_settled_to_a_lower_form_which_the_rates_do_not_use_eV": {"r²SCAN+rVV10": -0.92, "rev-vdW-DF2": -0.71, "optB88-vdW": -0.99, "HSE06-D3(BJ)": -0.87, "ωB97M-V": -0.99, "spread": "0.28 eV (30%)"}, "desorption_barrier_of_the_by_product_eV": {"r²SCAN+rVV10": 0.72, "rev-vdW-DF2": 0.61, "optB88-vdW": 0.66, "HSE06-D3(BJ)": 0.56, "ωB97M-V": 0.7, "spread": "0.16 eV (22%)"}, "vibrations": "calculated", "log10_prefactor_per_second_at_250_C": 12.7}, "other_reactions": [{"equation": "Hhfac → hfac* + H*, by O–H scission", "r²SCAN+rVV10": {"reaction_energy_eV": -1.04}, "notes_on_the_results": {"doubts": ["No barrier was found.", "At 250 °C its product mostly falls back."]}}, {"equation": "OH* + Hhfac → hfac* + H₂O (one of its paths)", "r²SCAN+rVV10": {"reaction_energy_with_the_by_product_in_the_gas_eV": -0.09}, "notes_on_the_results": {"doubts": ["No barrier was found."]}}]}}, "inhibitor_layers": {"TiN(100)": {"form": "a layer of C₅HO₂F₆ from Hhfac, held by O–Ti bonds (Hhfac → C₅HO₂F₆* + ½ H₂)", "doubts": ["Some of these results are doubtful; see the notes after them."], "molecules_in_the_cell": 5, "molecules_per_nm2": 2.8, "height_Å": 5.3, "bonds_to_the_face": {"O–Ti": {"for_each_molecule": 2.0, "mean_Å": 1.95}, "F–Ti": {"for_each_molecule": 0.2, "mean_Å": 2.37}}, "share_of_the_face_hidden_from_above": 0.97, "widest_opening_from_above_Å": 1.1, "widest_opening_with_one_missing_Å": 2.9, "energy_of_adding_the_first_eV": {"r²SCAN+rVV10": -3.36, "rev-vdW-DF2": -2.62, "optB88-vdW": -3.01, "spread": "0.74 eV (22%)"}, "loss_by_H₂": {"equation": "C₅HF₆O₂* + H₂ → Hhfac + H*", "doubts": ["Some of these results are doubtful; see the notes after them."], "reaction_energy_with_the_by_product_in_the_gas_eV": {"r²SCAN+rVV10": 2.77, "rev-vdW-DF2": 2.21, "optB88-vdW": 2.76, "spread": "0.56 eV (20%)"}, "vibrations": "calculated", "log10_rate_per_molecule_per_second": {"r²SCAN+rVV10": [-23.2, -16.7, -12.4], "rev-vdW-DF2": [-16.5, -11.6, -8.9], "optB88-vdW": [-23.0, -16.6, -12.3], "spread": [6.7, 3.5]}, "notes_on_the_results": {"doubts": ["Its saddle is DFT's version of a proposed path's top, and wasn't joined to the reactants and the product, so a higher one may lie on the way.", "The layer is crowded, in that its weakest molecule gains 1.2 eV less than a lone one in r²SCAN+rVV10. Any one molecule's loss can relieve that, so a fast loss may only thin the layer."]}}, "notes_on_the_results": {"doubts": ["The program warned of the cell with 6 molecules (density in vacuum)."]}}, "Al₂O₃": {"form": "a layer of C₅HO₂F₆ from Hhfac, held by O–Al bonds, in place of some of the face's OH (Hhfac + OH* → C₅HO₂F₆* + H₂O)", "molecules_in_the_cell": 3, "molecules_per_nm2": 2.7, "height_Å": 3.5, "bonds_to_the_face": {"O–Al": {"for_each_molecule": 1.3, "mean_Å": 1.84}}, "hydrogen_bonds": {"the face's O–H to its O": {"for_each_molecule": 1.0, "mean_Å": 1.76}}, "share_of_the_face_hidden_from_above": 0.95, "widest_opening_from_above_Å": 1.4, "widest_opening_with_one_missing_Å": 2.9, "face's_protons_left_in_the_cell": {"O–H": 5}, "energy_of_adding_the_first_eV": {"r²SCAN+rVV10": -0.92, "rev-vdW-DF2": -0.72, "optB88-vdW": -0.99, "HSE06-D3(BJ)": -0.87, "ωB97M-V": -0.99, "spread": "0.27 eV (29%)"}, "loss_by_heat": {"equation": "C₅HF₆O₂* + H* → Hhfac", "doubts": ["Some of these results are doubtful; see the notes after them."], "note": "In r²SCAN+rVV10 its top is crossed far faster than this, and the rate is set by the escape of what leaves.", "reaction_energy_with_the_by_product_adsorbed_eV": {"r²SCAN+rVV10": 1.1, "rev-vdW-DF2": 0.94, "optB88-vdW": 0.98, "HSE06-D3(BJ)": 1.06, "ωB97M-V": 1.07, "spread": "0.16 eV (15%)"}, "reaction_energy_with_the_by_product_in_the_gas_eV": {"r²SCAN+rVV10": 2.05, "rev-vdW-DF2": 1.56, "optB88-vdW": 2.02, "HSE06-D3(BJ)": 1.59, "ωB97M-V": 2.05, "spread": "0.49 eV (24%)"}, "vibrations": "calculated", "log10_rate_per_molecule_per_second": {"r²SCAN+rVV10": [0.2, 3.1], "rev-vdW-DF2": [1.5, 4.1, 5.6], "optB88-vdW": [-3.9, 0.5, 3.4], "HSE06-D3(BJ)": [0.5, 3.0, 4.7], "ωB97M-V": [-4.2, 0.2, 3.2]}, "notes_on_the_results": {"doubts": ["The layer is crowded, in that its weakest molecule gains 0.9 eV less than a lone one in r²SCAN+rVV10. Any one molecule's loss can relieve that, so a fast loss may only thin the layer."]}}, "loss_by_H₂": {"equation": "C₅HF₆O₂* + H₂ → Hhfac + H*", "doubts": ["Some of these results are doubtful; see the notes after them."], "reaction_energy_with_the_by_product_in_the_gas_eV": {"r²SCAN+rVV10": 2.34, "rev-vdW-DF2": 1.93, "optB88-vdW": 2.46, "HSE06-D3(BJ)": 1.8, "ωB97M-V": 2.3, "spread": "0.66 eV (28%)"}, "vibrations": "calculated", "log10_rate_per_molecule_per_second": {"r²SCAN+rVV10": [-19.1, -14.0, -10.9], "rev-vdW-DF2": [-17.3, -13.3, -10.6], "optB88-vdW": [-20.6, -14.9, -11.4], "HSE06-D3(BJ)": [-16.4, -12.6, -10.0], "ωB97M-V": [-19.3, -14.8, -11.8], "spread": [4.2, 2.3, 1.8]}, "notes_on_the_results": {"doubts": ["This is of H₂'s binding. No bound state of the whole molecule was found.", "The layer is crowded, in that its weakest molecule gains 0.9 eV less than a lone one in r²SCAN+rVV10. Any one molecule's loss can relieve that, so a fast loss may only thin the layer."]}}}}, "precursor_on_a_full_layer": {"TiN(100)": {"cell": "1.78 nm², with 230 atoms in the slab and its layer, 2×2 k-points and a cutoff of 570 eV", "not_searched": ["The clean face's reaction Mo(CO)₆ → MoC₆O₆*, with new covalent bonds wasn't searched here."], "whole_molecule": {"held_by": "no bond or hydrogen bond, going by distances", "shortest_distances_Å": {"its O to an inhibitor's H": 2.47}, "height_of_its_Mo_above_the_undisturbed_layer's_highest_heavy_atom_Å": 2.8, "bader_charge_of_the_bound_molecule_e": 0.0, "binding_energy_eV": {"r²SCAN+rVV10": -0.46, "rev-vdW-DF2": -0.33, "optB88-vdW": -0.54, "spread": "0.21 eV (46%)"}, "vibrations": "estimated", "desorption": {"log10_rate_constant_per_second": {"r²SCAN+rVV10": [12.2, "at once", "at once"], "rev-vdW-DF2": ["at once", "at once", "at once"], "optB88-vdW": [11.3, 12.3, 13.0]}}}}, "Al₂O₃": {"note": "These take the layer as given, though r²SCAN+rVV10 doesn't show it to stay at 250 or 350 °C.", "whole_molecule": {"held_by": "no bond or hydrogen bond, going by distances", "shortest_distances_Å": {"its O to an inhibitor's H": 2.49}, "height_of_its_Mo_above_the_undisturbed_layer's_highest_heavy_atom_Å": 1.5, "bader_charge_of_the_bound_molecule_e": 0.0, "binding_energy_eV": {"r²SCAN+rVV10": -0.55, "rev-vdW-DF2": -0.41, "optB88-vdW": -0.69, "HSE06-D3(BJ)": -0.44, "spread": "0.28 eV (51%)"}, "vibrations": "estimated", "desorption": {"log10_prefactor_per_second_at_250_C": 16.4, "log10_rate_constant_per_second": {"r²SCAN+rVV10": [11.2, 12.2, 12.9], "rev-vdW-DF2": [12.9, "at once", "at once"], "optB88-vdW": [9.6, 10.9, 11.8], "HSE06-D3(BJ)": [12.5, "at once", "at once"], "spread": [3.3, null, null]}}}}}, "precursor_on_a_layer_with_one_molecule_missing": {"TiN(100)": {"cell": "1.78 nm², with 216 atoms in the slab and its layer, 2×2 k-points and a cutoff of 570 eV", "not_searched": ["The clean face's reaction Mo(CO)₆ → MoC₆O₆*, with new covalent bonds wasn't searched here."], "whole_molecule": {"held_by": "bonding of its O to the face's Ti", "shortest_distances_Å": {"its O to the face's Ti": 2.27}, "height_of_its_Mo_above_the_undisturbed_layer's_highest_heavy_atom_Å": -0.6, "bader_charge_of_the_bound_molecule_e": -0.01, "binding_energy_eV": {"r²SCAN+rVV10": -0.8, "rev-vdW-DF2": -0.11, "optB88-vdW": -0.63, "spread": "0.69 eV (86%)"}, "vibrations": "estimated", "desorption": {"log10_prefactor_per_second_at_250_C": 18.4, "log10_rate_constant_per_second": {"r²SCAN+rVV10": [9.9, 11.6, 12.6], "rev-vdW-DF2": ["at once", "at once", "at once"], "optB88-vdW": [11.9, "at once", "at once"]}}}, "fastest_reaction_by_r²SCAN+rVV10_at_250_C": {"equation": "Mo(CO)₆ → Mo(CO)₅* + CO*", "doubts": ["Some of these results are doubtful; see the notes after them."], "sort": "scission of its Mo–CO bond", "lengths_at_its_top_Å": {"Mo–C, parting": 2.7}, "reaction_energy_eV": {"r²SCAN+rVV10": -0.02, "rev-vdW-DF2": 0.59, "optB88-vdW": 0.08, "spread": "0.61 eV"}, "vibrations": "estimated", "log10_prefactor_per_second_at_250_C": 12.4, "notes_on_the_results": {"doubts": ["By r²SCAN+rVV10 at 250 °C its product mostly falls back, so its rate rests on the assumed further step, and would be higher if that is quicker, as when its parts move apart on the metal or one of them desorbs."]}}}, "Al₂O₃": {"note": "These take the layer as given, though r²SCAN+rVV10 doesn't show it to stay at 250 or 350 °C.", "whole_molecule": {"held_by": "no bond or hydrogen bond, going by distances", "shortest_distances_Å": {"its O to the face's Al": 2.49}, "height_of_its_Mo_above_the_undisturbed_layer's_highest_heavy_atom_Å": -0.4, "bader_charge_of_the_bound_molecule_e": 0.01, "binding_energy_eV": {"r²SCAN+rVV10": -0.61, "rev-vdW-DF2": -0.35, "optB88-vdW": -0.71, "HSE06-D3(BJ)": -0.39, "ωB97M-V": -0.59, "spread": "0.36 eV (59%)"}, "vibrations": "estimated", "desorption": {"log10_prefactor_per_second_at_250_C": 16.4, "log10_rate_constant_per_second": {"r²SCAN+rVV10": [10.5, 11.6, 12.4], "rev-vdW-DF2": ["at once", "at once", "at once"], "optB88-vdW": [9.3, 10.7, 11.6], "HSE06-D3(BJ)": ["at once", "at once", "at once"], "ωB97M-V": [10.7, 11.8, 12.5]}}}, "fastest_reaction_by_r²SCAN+rVV10_at_250_C": {"equation": "[C₅HF₆O₂]* + Mo(CO)₆ → [C₅HF₆O₂]Mo(CO)₅* + CO, where the inhibitor's group is in square brackets", "doubts": ["Its by-product was started where a simple model of dispersion holds it well, so it may bind more strongly elsewhere on the surface."], "sort": "an attack at a lone pair of the inhibitor's O", "lengths_at_its_top_Å": {"Mo–C, parting": 3.5, "Mo–O, forming": 3.07}, "reaction_energy_with_the_by_product_in_the_gas_eV": {"r²SCAN+rVV10": 1.04, "rev-vdW-DF2": 1.37, "optB88-vdW": 1.04, "HSE06-D3(BJ)": 1.32, "ωB97M-V": 0.95, "spread": "0.42 eV (40%)"}, "desorption_barrier_of_the_by_product_eV": {"r²SCAN+rVV10": 0.19, "rev-vdW-DF2": 0.18, "optB88-vdW": 0.26, "HSE06-D3(BJ)": 0.2, "ωB97M-V": 0.2, "spread": "0.08 eV (42%)"}, "vibrations": "estimated", "log10_prefactor_per_second_at_250_C": 12.0}, "other_reactions": [{"equation": "Mo(CO)₆ → Mo(CO)₅* + CO", "doubts": ["Some of these results are doubtful; see the notes after them."], "r²SCAN+rVV10": {"reaction_energy_with_the_by_product_in_the_gas_eV": 0.82}, "notes_on_the_results": {"doubts": ["Its saddle wasn't followed down to the reactants and the products.", "Other bonds changed too, or an inhibitor was pushed up, and the energies include that."]}}]}}, "comparison": {"about": "These are calculated steps on ideal slabs, and no forecast of whether or where a film grows, even where the methods agree. A rule that we built on such steps called 22 of 50 published cases of selective deposition rightly (44%), where always saying “no selectivity” gets 25. What follows comes from the same states as the rates above. The precursor's uptake is how often an empty site gains it for at least a second. Where the bound molecule stays that long, every collision is assumed to count, less any that a calculated saddle before that state turns back. Otherwise it's the collisions times the chance of its likeliest reaction that leaves its central atom there. It has a range where a product can fall back or carry that atom off, or where the whole molecule, if it ignored its neighbours, would fill most sites but leaves within a second, as the further step that uses that state up takes a second or no time. Where r²SCAN+rVV10 has a by-product leave within that second, its calculated exit is the further step, and gives no range. By our own criterion the inhibitor stays where a lone molecule takes the layer's form within 100 s at 100 Pa, and then can't return to the gas within a second. A form that loses an H to a metal, or an acidic one to a bare metallic nitride's N or a metal's adsorbed O (whose hop to the metal is assumed), stays instead unless it's over 0.2 eV uphill in free energy, with that H adsorbed or gone as H₂ at 0.1 Pa, and always where we lack the H's energy. The layer is then taken to be complete, unless heat removes one of its molecules, or takes one over the top of a scission on a metal (other than a β hydrogen's), within a second, which may only thin it, and the precursor then has no rate. Nor has it where a form that wouldn't last crosses such a top, or loses one of two fragments other than H, sooner than it returns to the gas. Otherwise, where no form stays the surface is taken to be clean, though a few molecules may still break there, and where only another form does, whose layer wasn't calculated, the precursor has no rate. A layer is full by our own cut-off on what a further molecule gains, and a missing molecule's site is as it was before the inhibitor came. Further bonds, cross-links and reactions of a molecule's leftover ligands are left out, and only a few sorts of loss were searched. A form that has given off a by-product is assumed not to return, though on a hydroxylated oxide it might, by taking a neighbouring OH's proton.", "the_inhibitor's_fate": {"TiN(100)": {"note": "These leave out its decomposition, which has no calculated rate.", "r²SCAN+rVV10": ["stays unless it decomposes", "stays unless it decomposes", "stays unless it decomposes"], "rev-vdW-DF2": ["stays unless it decomposes", "stays unless it decomposes", "stays unless it decomposes"], "optB88-vdW": ["stays unless it decomposes", "stays unless it decomposes", "stays unless it decomposes"]}, "Al₂O₃": {"r²SCAN+rVV10": ["stays", "thins or decomposes", "thins or decomposes"], "rev-vdW-DF2": ["thins or decomposes", "thins or decomposes", "thins or decomposes"], "optB88-vdW": ["stays", "thins or decomposes", "thins or decomposes"], "HSE06-D3(BJ)": ["thins or decomposes", "thins or decomposes", "thins or decomposes"], "ωB97M-V": ["stays", "thins or decomposes", "thins or decomposes"]}}, "at_250_C": {"the inhibitor": "By r²SCAN+rVV10, on TiN(100) the inhibitor stays unless it decomposes, and on Al₂O₃ it thins or decomposes. On TiN(100) no rate is given for the layer's loss by heat. On Al₂O₃ heat removes a better-held molecule of the layer in about 10^0 s (C₅HF₆O₂* + H* → Hhfac, +2.1 eV), which may only thin it, as it's crowded. What that leaves can differ from the calculated gap."}}}